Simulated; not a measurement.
{"formula": "Y4Ni13C4", "space_group": "Cmmm", "property": "electric field gradients and quadrupole couplings", "method": {"name": "r²SCAN", "program": "our DFT code", "known_error": "In our tests on 74 crystals, none a known magnet or with a U, 83 quadrupole couplings lay typically 10% from the measured ones, but small ones can be far off, and in four salts with nearly degenerate d orbitals Fe's Mössbauer splittings were mostly 1.6 to 3 times too large."}, "notes": ["The gradients are for atoms at rest. Vzz is the tensor's principal value of largest size. A coupling is the size of eQVzz/h, for the isotope's tabulated quadrupole moment Q (Stone, IAEA, INDC(NDS)-0833, 2021). A site's number counts its element's sites in the structure's order.", "The gradients are those of the magnetic state, whose order, uneven filling of the orbitals or slight distortion can give a site a gradient or an asymmetry that the structure's symmetry forbids. Where it makes a site's atoms differ, the largest is given. An NQR line leaves out the hyperfine field of that order, which would split it."], "caution": "Some of these results are doubtful; see the notes after them.", "values": {"sites": {"Y1": {"Vzz_1e21_V_per_m2": 1.53, "asymmetry": 0.24}, "Y2": {"Vzz_1e21_V_per_m2": 0.86, "asymmetry": 0.26}, "Ni1": {"Vzz_1e21_V_per_m2": -2.64, "asymmetry": 0.14, "Vzz_axis": "along a", "isotope": "61Ni", "quadrupole_coupling_size_MHz": 10.3, "highest_NQR_line_MHz": 5.18}, "Ni2": {"Vzz_1e21_V_per_m2": -1.74, "asymmetry": 0.51, "Vzz_axis": "at 90° to its shortest bond (to C)", "isotope": "61Ni", "quadrupole_coupling_size_MHz": 6.81, "highest_NQR_line_MHz": 3.55}, "Ni3": {"Vzz_1e21_V_per_m2": -3.36, "asymmetry": 0.67, "Vzz_axis": "along c", "isotope": "61Ni", "quadrupole_coupling_size_MHz": 13.2, "highest_NQR_line_MHz": 7.05}, "Ni4": {"Vzz_1e21_V_per_m2": -2.31, "asymmetry": 0.98, "isotope": "61Ni", "quadrupole_coupling_size_MHz": 9.03, "highest_NQR_line_MHz": 5.19}, "Ni5": {"Vzz_1e21_V_per_m2": -0.7, "asymmetry": 0.09, "Vzz_axis": "at 58° to its shortest bond (to C)", "isotope": "61Ni", "quadrupole_coupling_size_MHz": 2.74, "highest_NQR_line_MHz": 1.37}, "C1": {"Vzz_1e21_V_per_m2": 0.12, "asymmetry": 0.46}, "C2": {"Vzz_1e21_V_per_m2": -2.4, "asymmetry": 0.73}}}, "structure": {"cell": {"a": 11.656, "b": 11.897, "c": 3.841}, "sites": [["Y", "4g", 0.1521, 0, 0], ["Y", "4i", 0, 0.3115, 0], ["Ni", "2c", 0.5, 0, 0.5], ["Ni", "4e", 0.25, 0.25, 0], ["Ni", "4g", 0.3774, 0, 0], ["Ni", "8q", 0.108, 0.1769, 0.5], ["Ni", "8q", 0.1819, 0.3917, 0.5], ["C", "4f", 0.25, 0.25, 0.5], ["C", "4j", 0, 0.0572, 0.5]], "relaxed_in": "r²SCAN", "starting_structure": "a calculated one from the Materials Project"}, "ground_state": {"method": "r²SCAN", "program": "our DFT code", "energy_above_hull_meV_per_atom": 8, "magnetic_order": "antiferromagnetic", "kind_of_order_is_decided_in_this_method": false}, "notes_on_the_results": {"notes": ["By Löwdin's projections, Ni1's d orbitals hold 8.85 electrons, and dxy + dx²−y² − (dxz + dyz)/2 − dz² is +0.12, with z along the axis of Vzz; Ni3's d orbitals hold 8.87 electrons, and dxy + dx²−y² − (dxz + dyz)/2 − dz² is +0.15, with z along the axis of Vzz; Ni4's d orbitals hold 8.81 electrons, and dxy + dx²−y² − (dxz + dyz)/2 − dz² is +0.34, with z along the axis of Vzz. These counts move charge from anions to cations, so they compare only between sites with like neighbours, and to about 0.03 electron. A positive imbalance makes Vzz more positive, but uneven p orbitals, which aren't counted, often outweigh it.", "The gradient at Ni1, Ni2, Ni3, Ni4 and Ni5 is less sure than the known error says. In our repeats of gradients over 0.3 × 10²¹ V/m² that passed our other checks, our DFT code's and VASP's sizes differed by over a quarter at 17 of 48 sites of Ni and 12 of 44 of Ir, against 4% of all others.", "At Y1, Y2, C1 and C2, a coarser mesh of k-points may change the gradient by up to a quarter, or by 0.04 × 10²¹ V/m² where it is small.", "Where the asymmetry is near 1, Vzz's sign and axis say little.", "The remaining notes are on the crystal's structure and ground state.", "The magnetic order is undecided, since the lowest states are too close to rank with confidence. Only some starts reach its moments, and DFT often gives such a metal moments that the real one lacks, so this one's may not be real."]}, "run_times": {"this_property": ["Our DFT code, r²SCAN single point with electric field gradients, 2 runs (42 atoms, spin-polarised): 89 s (108 k-points) and 3.4 min (224 k-points) on 16 vCPUs (AMD EPYC).", "Our DFT code, r²SCAN single point (42 atoms, 162 k-points, spin-polarised): 3.1 min on 16 vCPUs (AMD EPYC).", "Together these used 2.1 vCPU-hours."]}}